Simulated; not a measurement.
{"formula": "YMgZn2", "space_group": "P6_3/mmc", "property": "optical response and colour of a metal", "method": {"name": "r²SCAN", "program": "dft", "known_error": "In our tests on 21 metals, its reflectance near 633 nm missed the measured one by 4 percentage points in the median, but by 19 to 28 in copper, TiN and AuAl₂, and in an earlier test by 38 in VN."}, "notes": ["The spectrum is that of independent particles, without local fields or spin–orbit coupling. The free electrons' damping isn't calculated, but taken as 0.1 eV. The transitions between bands are smeared by 0.1 eV, and their lifetimes, which would smooth peaks and dips, are left out.", "A reflectance is a flat surface's at normal incidence, and the colour is that of its mirror reflection in daylight. They and ε are means over polarisations. The film is free-standing and has that mean ε, and the sunlight is AM1.5G. The sphere is far smaller than the wavelength, and a value for a range is a mean over photon energy. The dip is the lowest clear local minimum from 390 to 750 nm, and its place is only rough.", "The lowest plasmon is taken as the first energy at which ε₁ rises through zero with an ε₂ under 2, or under 5 if that zero is sharp. The strongest peak of energy loss can lie far higher. Over 8 eV ε₁ often grazes zero, so the plasmon can be many eV wide, and another zero could have counted. Its energy hasn't been tested against measurement."], "values": {"unscreened_plasma_energy_of_free_electrons_eV": 3.62, "least_unscreened_plasma_energy_over_polarisations_eV": 2.97, "polarisation_of_plasmon_and_onset": "along c", "lowest_plasmon_eV": 12.54, "interband_onset_eV": null, "reflectance_percent": {"450 nm": 51, "550 nm": 56, "633 nm": 57, "650 nm": 57}, "permittivity_at_633_nm": {"ε1": -1.1, "ε2": 23}, "dip_in_reflectance": {"wavelength_nm": 420, "reflectance_percent": 49}, "interband_ε2": {"0.5 eV": 27, "0.75 eV": 22, "1 eV": 31, "1.25 eV": 34, "1.5 eV": 28, "2 eV": 22, "3 eV": 15, "5 eV": 4.9}, "plasmonic_quality_−ε1/ε2_at_633_nm": 0.05, "colour_CIELAB": {"L*": 80, "a*": -1, "b*": 4, "C*": 4}, "sunlight_absorbed_by_an_opaque_piece_percent": 43, "daylight_through_a_10_nm_film_percent": 22, "width_of_hyperbolic_range_eV": 0.0, "absorption_of_a_small_sphere_in_water_um2_per_um3": {"400 to 700 nm": 15, "700 to 1350 nm": 4.7}, "mean_interband_ε2_from_800_to_2500_nm": 28}, "structure": {"cell": {"a": 4.689, "c": 8.427}, "sites": [["Y", "2c", "1/3", "2/3", 0.25], ["Mg", "2a", 0, 0, 0], ["Zn", "4f", "1/3", "2/3", 0.5972]], "relaxed_in": "r²SCAN", "starting_structure": "a calculated one from the Open Quantum Materials Database"}, "ground_state": {"method": "r²SCAN", "program": "dft", "energy_above_hull_meV_per_atom": 11, "magnetic_order": "none"}, "notes_on_the_results": {"notes": ["The free electrons' plasma energy is 3.62 eV (3.0 across c and 4.7 along c). The plasmon is given for light polarised along c, where the crystal conducts best. That polarisation's ε₁ first rises through zero at 0.88 eV, but with an ε₂ of 23 that is too damped to count as a plasmon. The lowest zero that is sharp, or has little loss, is the plasmon at 12.54 eV.", "Up to 8 eV, the mean ε₂ of the transitions between bands has a local peak of 34 at 1.2 eV. For light polarised along c, the ε₂ of the transitions between bands is already over 1 at 0.3 eV, the lowest energy that is looked at, so no onset is given. A clear window, in which it stays under 1 just above the plasmon, is looked for only where the plasmon lies under 5 eV.", "At 633 nm, depending on the polarisation, it reflects 56% across c and 59% along c, a contrast of 3 points.", "The absorption of a small sphere of it in water has no strong, clear peak between 0.5 and 5 eV, but rises to 108 μm² per μm³ by 5 eV. The sphere's plasmon needs ε₁ near −3.5 and a small ε₂.", "From 1.36 eV to 1.90 eV, ε₁ is negative for one polarisation and positive for another, and that is the widest of several such stretches. But to count as hyperbolic it has to be larger in size than ε₂ in both, and no such range is 0.05 eV wide. Within that stretch it comes nearest at 1.60 eV, where ε is −4.0 + 25i across c and 6.4 + 23i along c.", "The remaining notes are on the crystal's structure and ground state.", "The crystal lies 11 meV per atom above another structure of this formula, one from the Materials Project in space group Fm-3m."]}, "run_times": {"this_property": ["r²SCAN single point with independent-particle optics (8 atoms, 405 k-points, 103 bands, k·p interpolation between the k-points): 47 s on 4 vCPUs (AMD EPYC)."]}}